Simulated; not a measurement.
{"formula": "RhGa2", "space_group": "Cmcm", "property": "orbital make-up of the electronic states", "method": {"name": "r²SCAN, with Löwdin's projections of the states", "program": "our DFT code", "known_error": "In our tests on 61 crystals, our DFT code and VASP agreed within 0.05 eV on a centre and 1 point on a share nine times in ten, but another choice of orbitals often changes a share by 10 to 60% of itself, and typically moves a centre by 0.1 eV, or by 0.3 for an early metal's d and 0.7 for a metal's p."}, "notes": ["Our DFT code projects the states on free atoms' orbitals, made orthogonal by Löwdin's method, and our own script averages over energy, so counts and shares are approximate.", "A shell's centre is the mean energy of the middle 80% of its filled states, over all its element's atoms, and its marks are the means around their 10% and 90% points. Its count includes its share of the bonds, so a formally empty shell has one too.", "Energies are from the Fermi level, and states are counted down to −12 eV, or −17 for Ga 4s and Ga 4p. A shell may have gaps between its marks, so its centre is a mean and needn't be a level. Weight in a distant band can pull a mark far out, and the centre too.", "Densities of states are of both spins, and are converged to about 5%, except beside narrow peaks and in dips. Those at the Fermi level are averaged over about 0.1 eV, so beside a steep edge they take in its tail.", "The rest of the states lies in shells that aren't named, such as most elements' outer s, or in no orbital, as between the atoms. Most metals' empty p shells aren't projected on, so their neighbours' counts and shares take in part of that weight."], "caution": "The crystal's structure or ground state is in some doubt; see the notes after the results.", "values": {"filled_shells": {"Rh 4d": {"electrons_per_atom": 8.4, "centre_eV": -2.93, "lower_mark_eV": -5.2, "upper_mark_eV": -1.4}, "Ga 4s": {"electrons_per_atom": 1.0, "centre_eV": -7.01, "lower_mark_eV": -10.1, "upper_mark_eV": -2.6}, "Ga 4p": {"electrons_per_atom": 2.0, "centre_eV": -4.09, "lower_mark_eV": -8.7, "upper_mark_eV": -0.9}}, "states_at_the_fermi_level_per_eV_per_atom": 0.31, "mean_states_per_eV_per_atom_in_ranges_from_the_fermi_level": {"−1.5 to 0 eV": 0.43, "−0.3 to 0 eV": 0.32, "0 to 0.3 eV": 0.28, "0 to 1.5 eV": 0.27}, "shares_at_the_fermi_level_percent": {"Rh 4d": 49, "Ga 4p": 37, "Ga 4s": 11, "the rest": 3}, "states_at_the_fermi_level_per_eV_per_atom_of_its_element": {"Rh 4d": 0.45, "Ga 4s": 0.05, "Ga 4p": 0.17}}, "structure": {"cell": {"a": 3.76, "b": 13.197, "c": 10.981}, "sites": [["Rh", "4c", 0, 0.145, 0.25], ["Rh", "8f", 0, 0.3599, 0.1224], ["Ga", "4c", 0, 0.7671, 0.25], ["Ga", "4c", 0, 0.9586, 0.25], ["Ga", "8f", 0, 0.1804, 0.0227], ["Ga", "8f", 0, 0.4437, 0.6044]], "relaxed_in": "r²SCAN", "starting_structure": "a guess, made by putting other elements into another crystal's structure, and relaxing or resizing it with learned potentials"}, "ground_state": {"method": "r²SCAN", "program": "our DFT code", "energy_above_hull_meV_per_atom": 13, "magnetic_order": "none"}, "notes_on_the_results": {"notes": ["Within 1.5 eV of the Fermi level the density of states, per eV and atom and averaged over about 0.1 eV, is highest (0.66) at −1.40 eV. Within 1.5 eV of the Fermi level it is lowest (0.18) at +1.25 eV.", "The remaining notes are on the crystal's structure and ground state.", "The crystal lies 13 meV per atom above another structure of this formula, one from OQMD in space group Pnma."]}, "run_times": {"this_property": ["Our DFT code, r²SCAN single point with density of states (18 atoms, 400 k-points, 1,944-point k-mesh for the density of states): 2.9 min on 16 vCPUs (Intel Xeon)."]}}